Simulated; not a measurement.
{"material": "amorphous SiO₂/largely crystalline HfO₂ with an oxide layer of 75% Li and 25% Dy", "family": "dipole layers between amorphous silica and largely crystalline hafnia", "design": {"dopant": "Li", "codopant": "Dy", "share": 25}, "added_cations_1e14_per_cm2": {"Dy": 1.81, "Li": 5.44}, "method": "Learned potentials made this structure. NEP89 quenched the two films, and PET-MAD relaxed them, and then, with every mass set to 25 u, melted the middle of the stack at 5000 K, held it at 3200 K for 4.5 ps, cooled it to 1400 K in 9 ps and then to 100 K, and relaxed it. r²SCAN in our DFT code at 500 eV (PAW, Γ point, dipole correction) then relaxed it for up to 12 steps, towards 0.12 eV/Å. Atoms tagged 0 stayed where the potentials put them, and those tagged 2 moved as one body. The undoped stacks' and crystalline oxides' values were calculated beforehand in our DFT code, with the same PAW files. A threshold shift is the vacuum step of a blank, which is the same stack with a layer of HfO₂, less this stack's. The learned potential is poor for open 4f shells, so it melted Y in place of Dy, and only the DFT relaxation tells the two apart. There Dy is trivalent, with its 4f electrons held in the core, so their levels are left out of the gap.", "check_against_measurements": "This method missed its check: for six elements, differences between mean shifts were 0.32 V off, where 0.25 was allowed and predicting no change gives 0.44. That supports a large change's direction, and not its size. The other quantities are unchecked. Measured with Dy alone, in other stacks: about −0.25 V from a 1 nm cap, of which an unknown share reached the interface (Van Elshocht et al., Journal of Vacuum Science and Technology B 27, 209, 2009). No measured shift was compared for Li.", "limits": "There is no silicon channel, gate metal or fixed charge, and the layer was put at the interface by hand. The potentials have no explicit long-range electrostatics. PET-MAD's energies favour large dipoles more than r²SCAN's do, so it probably exaggerates differences between layers. The slab's free faces can set its gap. The melt's height is fixed by an assumed volume for each oxide, which the added thickness mostly repeats.", "note": "This is one small glass. Its step scatters from glass to glass by 0.6 to 1.2 V, depending on the layer, so only the mean of many is a prediction. A state's shares are as our DFT code divides it among the atoms, and another division would give other shares.", "caution": "Some of these results are doubtful; see the notes after them.", "zero_of_the_shifts": "The blank only adds HfO₂ to HfO₂, which should shift nothing, yet its vacuum step lies 0.26 ± 0.05 V from that of the stack with no layer, for an unknown cause. So the zero of these shifts is unsure by about that much, and those from the blank were mostly more negative than the measured ones.", "threshold_shift_of_all_cells_V": {"mean": -0.707, "standard_error": 0.075, "cells": 128, "mean_from_the_stack_with_no_layer": -0.443}, "r2SCAN": {"vacuum_step_hafnia_less_silica_eV": -0.792, "slab_gap_eV": 4.109, "highest_filled_state_shares": {"Si": 0.0, "O": 0.92, "Hf": 0.06, "Li": 0.01, "Dy": 0.0}, "lowest_empty_state_shares": {"Si": 0.0, "O": 0.46, "Hf": 0.53, "Li": 0.01, "Dy": 0.0}, "threshold_shift_V": -0.748, "largest_force_left_eV_per_angstrom": 0.111, "dopants": {"Dy": {"effective_coordination_number": 5.21, "oxygen_bond_angstrom": 2.239, "share_of_its_oxygens_on_Si": 0.44, "share_of_its_oxygens_on_Hf": 0.67}, "Li": {"effective_coordination_number": 3.45, "oxygen_bond_angstrom": 1.983, "share_of_its_oxygens_on_Si": 0.45, "share_of_its_oxygens_on_Hf": 0.82}}, "Si_O_Si_bridges": 40, "oxygens_on_one_Si": 16, "O_O_bonds": 0}, "structure_from_the_learned_potentials": {"cell_angstrom": [10.5, 10.5, 28.0], "elements": "Si O Si O O O O Si Si Si O Si Si O O O O O Si O O O Si Si O O Si O O Si Si O Si O O O O O Si O O Si O O O O O Si Si O O O O Si Si O O O O O O Si Si O O O O Si O Si O O O Hf Hf O Hf Hf O Hf Hf O O O O O O O O O Hf Hf Hf O O O O O O O Hf Hf Hf Hf O O O O Hf O O O Hf O O Hf O O O O O Hf O O O O O Hf O O O O Hf O Hf Hf Hf Hf O O O O O Hf O Li Dy O Li O O Dy Li O Li Li Li O", "tags": "11111001000011011001110101010110000100111000010100101100000111001011101122211121121121111122211112121112121211111212221211212212111211111211122111111111111111", "positions_angstrom": [[6.446, 6.867, 9.78], [0.077, 8.62, 12.978], [1.746, 4.267, 10.772], [0.804, 0.326, 12.265], [7.358, 0.297, 10.084], [4.228, 0.771, 6.124], [3.615, 0.023, 8.479], [0.337, 6.773, 10.242], [8.544, 1.323, 6.24], [1.654, 8.799, 6.745], [7.317, 7.693, 6.222], [6.32, 3.353, 6.277], [9.292, 7.955, 12.384], [7.302, 2.976, 10.262], [10.498, 6.438, 8.666], [6.76, 6.026, 11.087], [9.407, 7.229, 10.917], [3.289, 8.769, 6.576], [4.272, 9.977, 7.094], [6.568, 8.441, 10.083], [0.24, 10.094, 15.87], [8.043, 8.974, 12.183], [1.027, 1.058, 5.956], [5.915, 2.794, 9.411], [3.034, 5.487, 8.142], [4.999, 1.683, 10.245], [7.544, 6.204, 6.864], [1.486, 7.775, 10.714], [8.376, 9.32, 8.105], [4.553, 0.701, 11.496], [8.227, 2.622, 11.6], [3.107, 3.1, 7.251], [0.102, 6.146, 7.086], [7.594, 2.522, 5.692], [7.888, 10.376, 5.825], [9.776, 2.233, 11.148], [9.104, 5.886, 6.557], [1.35, 9.315, 8.286], [0.267, 0.918, 10.911], [9.839, 10.464, 9.945], [0.517, 5.304, 10.981], [2.081, 4.222, 7.786], [1.308, 1.248, 7.561], [0.946, 4.78, 6.778], [2.177, 1.953, 5.178], [1.849, 3.228, 11.964], [8.712, 1.345, 7.885], [6.999, 9.585, 11.117], [7.343, 9.203, 6.825], [6.665, 4.953, 6.284], [4.497, 1.601, 12.911], [1.139, 9.95, 5.698], [5.795, 10.206, 12.018], [4.025, 5.387, 9.387], [8.544, 0.18, 9.009], [5.803, 9.532, 7.216], [6.145, 2.661, 7.755], [0.892, 7.412, 6.436], [7.179, 6.339, 8.443], [8.949, 6.7, 13.446], [1.561, 3.721, 9.244], [1.802, 9.631, 15.797], [2.012, 0.276, 8.673], [4.918, 3.121, 5.44], [3.158, 5.162, 10.761], [10.025, 1.533, 5.596], [1.616, 1.062, 10.0], [10.205, 6.238, 14.532], [5.083, 4.184, 9.444], [3.613, 2.255, 5.951], [4.807, 6.764, 9.6], [9.892, 7.066, 15.873], [1.684, 9.795, 20.973], [8.69, 8.124, 22.104], [10.451, 5.687, 20.495], [10.3, 6.281, 18.481], [8.67, 2.791, 19.997], [3.017, 2.879, 13.728], [8.7, 4.698, 21.001], [0.666, 3.411, 16.147], [5.202, 7.196, 17.945], [6.941, 6.879, 22.232], [1.172, 2.566, 14.464], [9.94, 2.181, 16.953], [5.189, 1.732, 21.678], [1.918, 2.846, 17.775], [6.864, 6.328, 18.591], [6.341, 5.784, 13.904], [2.274, 9.64, 14.27], [6.963, 1.403, 19.776], [3.432, 0.396, 21.511], [6.933, 0.396, 21.522], [5.188, 8.132, 22.097], [0.509, 9.16, 18.492], [3.545, 1.204, 19.583], [2.582, 0.181, 16.75], [4.584, 5.775, 16.594], [3.443, 9.318, 22.814], [7.926, 5.12, 16.349], [8.691, 1.728, 21.694], [9.842, 0.258, 17.584], [2.106, 8.909, 12.355], [4.225, 0.671, 17.588], [3.451, 5.691, 20.494], [3.632, 4.716, 13.613], [1.69, 1.732, 21.676], [5.458, 0.617, 15.959], [1.68, 7.225, 20.297], [3.596, 4.056, 17.186], [5.064, 2.559, 17.86], [3.504, 3.889, 19.395], [5.145, 9.308, 17.847], [1.705, 2.85, 19.82], [5.201, 4.704, 20.991], [8.429, 3.932, 12.537], [10.43, 0.394, 21.521], [5.181, 7.224, 20.291], [3.441, 6.877, 22.234], [7.611, 1.482, 12.545], [10.436, 9.314, 22.822], [6.672, 7.633, 16.407], [7.665, 4.481, 14.504], [6.93, 9.317, 22.822], [3.622, 2.864, 15.624], [1.7, 4.702, 20.992], [10.441, 6.873, 22.24], [7.023, 3.835, 19.412], [6.956, 5.688, 20.493], [10.431, 3.736, 19.522], [3.352, 10.178, 11.372], [2.194, 8.124, 16.404], [5.19, 9.797, 20.962], [6.906, 9.684, 16.62], [8.557, 8.882, 17.662], [6.339, 0.988, 14.038], [8.465, 6.775, 17.287], [5.328, 2.815, 19.932], [1.687, 8.127, 22.102], [3.31, 6.546, 18.61], [7.252, 9.831, 14.658], [10.24, 1.153, 19.568], [8.694, 7.221, 20.296], [8.684, 9.791, 20.976], [1.387, 7.482, 18.201], [9.892, 4.617, 14.748], [0.086, 10.347, 13.917], [4.87, 5.968, 12.33], [3.593, 7.572, 12.984], [6.812, 2.31, 16.838], [1.144, 6.37, 13.908], [6.874, 2.714, 14.886], [2.983, 6.479, 14.936], [8.453, 5.538, 11.593], [7.914, 0.756, 17.284], [6.984, 7.507, 14.498], [0.088, 3.408, 13.015], [9.263, 8.713, 19.374], [1.934, 5.066, 16.407]]}, "structure_after_r2SCAN": {"cell_angstrom": [10.5, 10.5, 28.0], "elements": "Si O Si O O O O Si Si Si O Si Si O O O O O Si O O O Si Si O O Si O O Si Si O Si O O O O O Si O O Si O O O O O Si Si O O O O Si Si O O O O O O Si Si O O O O Si O Si O O O Hf Hf O Hf Hf O Hf Hf O O O O O O O O O Hf Hf Hf O O O O O O O Hf Hf Hf Hf O O O O Hf O O O Hf O O Hf O O O O O Hf O O O O O Hf O O O O Hf O Hf Hf Hf Hf O O O O O Hf O Li Dy O Li O O Dy Li O Li Li Li O", "tags": "11111001000011011001110101010110000100111000010100101100000111001011101122211121121121111122211112121112121211111212221211212212111211111211122111111111111111", "positions_angstrom": [[6.396, 6.922, 9.745], [-0.094, 8.772, 12.858], [1.698, 4.326, 10.747], [0.755, 0.465, 12.271], [7.298, 0.355, 10.008], [4.228, 0.771, 6.124], [3.615, 0.023, 8.479], [0.282, 6.826, 10.23], [8.544, 1.323, 6.24], [1.654, 8.799, 6.745], [7.317, 7.693, 6.222], [6.32, 3.353, 6.277], [9.148, 8.045, 12.281], [7.252, 3.03, 10.246], [10.498, 6.438, 8.666], [6.67, 6.129, 11.087], [9.323, 7.284, 10.838], [3.289, 8.769, 6.576], [4.272, 9.977, 7.094], [6.466, 8.515, 9.984], [-0.012, 10.224, 15.771], [7.876, 9.024, 12.102], [1.027, 1.058, 5.956], [5.88, 2.828, 9.392], [3.034, 5.487, 8.142], [4.911, 1.756, 10.205], [7.544, 6.204, 6.864], [1.413, 7.844, 10.703], [8.376, 9.32, 8.105], [4.43, 0.792, 11.452], [8.173, 2.683, 11.576], [3.107, 3.1, 7.251], [0.102, 6.146, 7.086], [7.594, 2.522, 5.692], [7.888, 10.376, 5.825], [9.714, 2.31, 11.089], [9.104, 5.886, 6.557], [1.35, 9.315, 8.286], [0.224, 1.006, 10.894], [9.801, 10.482, 9.987], [0.482, 5.369, 10.982], [2.081, 4.222, 7.786], [1.308, 1.248, 7.561], [0.946, 4.78, 6.778], [2.177, 1.953, 5.178], [1.767, 3.272, 11.922], [8.712, 1.345, 7.885], [6.868, 9.661, 11.028], [7.343, 9.203, 6.825], [6.665, 4.953, 6.284], [4.37, 1.712, 12.85], [1.139, 9.95, 5.698], [5.682, 10.302, 11.935], [4.014, 5.414, 9.379], [8.544, 0.18, 9.009], [5.803, 9.532, 7.216], [6.145, 2.661, 7.755], [0.892, 7.412, 6.436], [7.179, 6.339, 8.443], [8.795, 6.812, 13.348], [1.522, 3.751, 9.234], [1.552, 9.764, 15.743], [2.012, 0.276, 8.673], [4.918, 3.121, 5.44], [3.127, 5.193, 10.74], [10.025, 1.533, 5.596], [1.564, 1.1, 9.966], [10.014, 6.409, 14.471], [5.081, 4.233, 9.413], [3.613, 2.255, 5.951], [4.762, 6.812, 9.54], [9.622, 7.237, 15.792], [1.391, 9.964, 20.886], [8.397, 8.292, 22.016], [10.158, 5.856, 20.408], [10.012, 6.45, 18.391], [8.381, 2.96, 19.915], [2.885, 3.001, 13.715], [8.407, 4.866, 20.913], [0.42, 3.574, 16.071], [4.926, 7.381, 17.882], [6.648, 7.047, 22.144], [1.023, 2.744, 14.423], [9.683, 2.328, 16.842], [4.895, 1.9, 21.59], [1.656, 3.009, 17.686], [6.587, 6.502, 18.509], [6.19, 5.915, 13.865], [2.096, 9.723, 14.241], [6.669, 1.569, 19.698], [3.138, 0.565, 21.423], [6.639, 0.564, 21.435], [4.895, 8.301, 22.01], [0.222, 9.331, 18.419], [3.26, 1.36, 19.488], [2.316, 0.339, 16.677], [4.338, 5.923, 16.551], [3.15, 9.487, 22.726], [7.724, 5.237, 16.298], [8.398, 1.896, 21.606], [9.565, 0.418, 17.486], [1.966, 9.018, 12.335], [3.975, 0.852, 17.469], [3.158, 5.859, 20.406], [3.464, 4.85, 13.577], [1.397, 1.9, 21.588], [5.221, 0.768, 15.842], [1.386, 7.393, 20.209], [3.358, 4.207, 17.128], [4.82, 2.722, 17.8], [3.219, 4.059, 19.31], [4.868, 9.49, 17.766], [1.416, 3.007, 19.727], [4.908, 4.873, 20.903], [8.354, 4.003, 12.504], [10.137, 0.562, 21.433], [4.888, 7.392, 20.204], [3.147, 7.045, 22.147], [7.55, 1.536, 12.504], [10.143, 9.482, 22.735], [6.394, 7.78, 16.325], [7.51, 4.61, 14.448], [6.637, 9.485, 22.735], [3.481, 2.974, 15.596], [1.407, 4.87, 20.905], [10.148, 7.041, 22.153], [6.731, 4.004, 19.34], [6.663, 5.857, 20.406], [10.144, 3.906, 19.429], [3.243, 10.255, 11.34], [1.936, 8.266, 16.36], [4.897, 9.965, 20.874], [6.641, 9.832, 16.545], [8.282, 9.03, 17.576], [6.197, 1.108, 13.963], [8.19, 6.927, 17.21], [5.042, 2.979, 19.86], [1.394, 8.296, 22.015], [3.029, 6.73, 18.533], [7.069, 9.95, 14.596], [9.951, 1.322, 19.474], [8.4, 7.389, 20.208], [8.391, 9.96, 20.889], [1.097, 7.657, 18.14], [9.716, 4.79, 14.694], [-0.156, 10.447, 13.826], [4.724, 6.115, 12.312], [3.475, 7.708, 12.978], [6.551, 2.467, 16.742], [0.96, 6.585, 13.869], [6.718, 2.842, 14.79], [2.806, 6.635, 14.903], [8.361, 5.6, 11.539], [7.635, 0.916, 17.219], [6.787, 7.684, 14.423], [-0.026, 3.563, 12.956], [8.942, 8.899, 19.297], [1.716, 5.202, 16.307]]}, "notes_on_the_results": {"known_limit": "Where our DFT code holds a lanthanide's 4f shell in the core, it uses pslibrary's PAW files with an added f projector. That projector was set by agreement with VASP, so a repeat in VASP isn't wholly independent. "}, "run_times": ["melt and quench of 2 cells with the learned potential PET-MAD, 64 runs (158 atoms): 2,567 to 4,824 s each on 4 vCPUs (AMD EPYC, Intel Xeon).", "r²SCAN relaxation in our DFT code, 128 runs (158 atoms): 110 to 700 s each on 16 vCPUs (AMD EPYC, Intel Xeon).", "HSE06 single point in our DFT code, 4 runs (158 atoms): 462 to 659 s each on 16 vCPUs (AMD EPYC)."]}